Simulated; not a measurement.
{"material": "VNi₃ on β-Ga₂O₃(001)", "family": "contacts to zinc oxide and gallium oxide", "design": {"semiconductor": "beta-Ga2O3", "face": "(001)", "contact": "VNi3"}, "name": "VNi₃ on β-Ga₂O₃(001)", "semiconductor": "beta-Ga2O3", "semiconductor_face": "(001)", "contact": "VNi3", "contact_structure": "relaxed from COD 1537762", "contact_space_group": "I4/mmm", "spin": "none, so any magnetic order is left out", "terminating_element": null, "segregated_element": null, "method": "Periodic cells of alternating semiconductor and contact, each with two interfaces and its own orientation of the contact, which takes the strain. The learned potential PET-MAD chose each cell's endings and arrangement. The DFT code then relaxed all but the semiconductor's middle in r²SCAN (PAW, 480 eV). A barrier joins r²SCAN's Fermi level to the bulk's HSE06 band edges through the electrostatic potential in that middle. It and the interface energy are means of the cell's two interfaces. The interface energy is against the bulk semiconductor and the strained contact, whose strain energy is the learned potential's, at the chemical potentials given, which are in the middle of any range that is left free, and against the pure element for any added atoms. That with no reservoir has each cell at the potentials that favour it least, of those that the two crystals allow. A relaxation has settled once its forces are under 0.12 eV/Å and the next step promises under 0.03 eV, or once they are under 0.35 eV/Å and two steps have gained under 0.03 eV.", "check_against_measurements": {"summary": "This method failed its comparison with measurements on such contacts. Against published electron barriers of 28 contacts on ZnO and β-Ga₂O₃, it was 0.57 eV off (root mean square), and 0.28 eV too low on average. The difference between two contacts was 0.75 eV off, which is worse than the 0.25 eV of predicting none, as it makes barriers vary with the metal far more than measured ones do. Compounds and interface energies are unchecked. That comparison came before the search was made to favour stoichiometric faces, and a rerun of most of its cases was still worse than predicting none. The calculated gaps of ZnO and β-Ga₂O₃ are only 2.50 and 4.19 eV, against a measured 3.35 (as quoted in Allen's thesis, University of Canterbury, 2008) and 4.88 (as quoted by Mock et al., Physical Review B 96, 245205, 2017), so hole barriers are probably too low. So these values are this method's, and aren't known to be a real contact's.", "properties": {}}, "notes": ["every interface is clean and at 0 K; the search lets the outer 3 to 4 Å of each crystal mix, which for a reactive metal can take up most or all of the contact, as that may be only 11 Å thick", "the search is short and can miss the lowest arrangement, and the barriers have no image lowering or band bending", "the k-mesh is shifted to leave out the zone's centre, so states at a band's very edge aren't sampled; a negative barrier means that the Fermi level lies in the band, and its size is rough", "in choosing the cells, any more or less O than a stoichiometric face has was priced at whichever end of the semiconductor's range of chemical potentials favours it least"], "caution": "Some of these results are doubtful; see the notes after them.", "electron_barrier_eV": 0.19, "hole_barrier_eV": 4.0, "hse06_band_gap_eV": 4.19, "interface_energy_J_per_m2": 1.93, "interface_energy_with_no_reservoir_J_per_m2": 2.13, "values_are": "means over the cells", "cells_without_a_result": 0, "barrier_standard_error_eV": 0.2, "barrier_standard_error_is": "from these cells' scatter", "chemical_potentials_against_the_elements_eV": {"Ga": -2.61, "O": -1.74, "V": -0.45, "Ni": -0.15}, "cells": [{"contact_face": "(101)", "contact_strains_percent": [5.2, -4.1], "area_angstrom2": 55.9, "formula": "Ga48Ni48O72V18", "electron_barrier_eV": 0.39, "hole_barrier_eV": 3.8, "interface_energy_J_per_m2": 1.89, "rough_electron_barriers_at_the_semiconductors_upper_and_lower_faces_from_the_field_in_its_middle_eV": [0.22, 0.55], "k_mesh": [4, 4, 1], "largest_force_eV_per_angstrom": 0.023, "relaxation_settled": true, "thickest_mixed_layer_angstrom": 0.0, "contact_atoms": 66, "contact_atoms_over_3.6_angstrom_from_the_semiconductors": 44, "structure_from_the_learned_potential": {"lattice_angstrom": [[-1.519, 6.128, 0.0], [-9.115, 0.0, 0.0], [-2.46, -0.469, 36.219]], "species": ["V", "V", "V", "V", "Ni", "Ni", "Ni", "Ni", "Ni", "Ni", "Ni", "Ni", "Ni", "Ni", "Ni", "Ni", "V", "V", "V", "O", "O", "O", "Ga", "Ga", "Ga", "O", "O", "O", "Ga", "Ga", "Ga", "O", "O", "O", "O", "O", "O", "Ga", "Ga", "Ga", "O", "O", "O", "Ga", "Ga", "Ga", "O", "O", "O", "O", "O", "O", "Ga", "Ga", "Ga", "O", "O", "O", "Ga", "Ga", "Ga", "O", "O", "O", "O", "O", "O", "Ga", "Ga", "Ga", "O", "O", "O", "Ga", "Ga", "Ga", "O", "O", "O", "O", "O", "O", "Ga", "Ga", "Ga", "O", "O", "O", "Ga", "Ga", "Ga", "O", "O", "O", "O", "O", "O", "Ga", "Ga", "Ga", "O", "O", "O", "Ga", "Ga", "Ga", "O", "O", "O", "O", "O", "O", "Ga", "Ga", "Ga", "O", "O", "O", "Ga", "Ga", "Ga", "O", "O", "O", "O", "O", "O", "Ga", "Ga", "Ga", "O", "O", "O", "Ga", "Ga", "Ga", "O", "O", "O", "V", "V", "Ni", "V", "Ni", "Ni", "Ni", "Ni", "Ni", "Ni", "Ni", "Ni", "Ni", "Ni", "Ni", "V", "V", "V", "V", "Ni", "Ni", "Ni", "Ni", "Ni", "Ni", "Ni", "Ni", "Ni", "Ni", "Ni", "Ni", "V", "V", "V", "V", "Ni", "Ni", "Ni", "Ni", "Ni", "Ni", "Ni", "Ni", "Ni", "Ni", "Ni", "Ni"], "cartesian_positions_angstrom": [[-7.423, 3.168, -15.081], [-4.336, 0.144, -15.022], [-2.856, 3.184, -14.965], [-8.982, 0.006, -14.913], [-8.115, 5.316, -14.318], [-5.174, 2.237, -14.302], [-9.676, 2.247, -14.236], [-3.686, 5.304, -14.192], [-7.432, 1.32, -13.526], [-5.992, 4.408, -13.513], [-2.899, 1.417, -13.438], [-1.595, 4.003, -12.911], [-0.662, 0.389, -12.732], [-8.193, 3.495, -12.679], [-5.228, 0.458, -12.64], [-3.978, 3.524, -12.59], [-9.188, 5.542, -12.189], [-6.078, 2.532, -12.07], [-4.482, 5.752, -11.888], [-4.472, 0.102, -10.815], [-1.647, 0.163, -10.741], [-7.572, 0.094, -10.562], [-1.53, 3.393, -10.487], [-7.799, 3.456, -10.308], [-4.432, 3.519, -10.243], [-6.073, 2.341, -10.126], [-9.205, 2.319, -9.831], [-3.007, 2.422, -9.792], [-6.045, 0.451, -9.442], [-9.145, 0.475, -9.42], [-3.029, 0.601, -9.318], [-1.555, 4.708, -8.922], [-7.571, 4.676, -8.874], [-4.582, 4.728, -8.808], [-4.587, 0.654, -8.138], [-7.57, 0.624, -8.105], [-1.52, 0.624, -8.074], [-9.126, 4.832, -7.446], [-3.032, 4.812, -7.437], [-6.076, 4.803, -7.419], [-6.082, 2.898, -7.211], [-9.107, 2.94, -7.127], [-3.045, 2.92, -7.105], [-7.6, 1.951, -6.786], [-1.509, 1.982, -6.77], [-4.569, 1.969, -6.768], [-1.519, 5.186, -6.29], [-7.59, 5.182, -6.293], [-4.565, 5.19, -6.28], [-7.592, 1.475, -5.037], [-4.564, 1.466, -5.034], [-1.517, 1.471, -5.032], [-1.519, 4.751, -4.484], [-7.596, 4.751, -4.484], [-4.557, 4.751, -4.484], [-9.115, 3.757, -4.196], [-6.076, 3.757, -4.196], [-3.038, 3.757, -4.196], [-9.115, 1.848, -3.866], [-6.076, 1.848, -3.866], [-3.038, 1.848, -3.866], [-1.519, 6.085, -3.178], [-7.596, 6.085, -3.178], [-4.557, 6.085, -3.178], [-7.596, 2.013, -2.462], [-4.557, 2.013, -2.462], [-1.519, 2.013, -2.462], [-7.596, 0.123, -1.775], [-4.557, 0.123, -1.775], [-1.519, 0.123, -1.775], [-9.115, 4.341, -1.445], [-6.076, 4.341, -1.445], [-3.038, 4.341, -1.445], [-7.596, 3.348, -1.156], [-4.557, 3.348, -1.156], [-1.519, 3.348, -1.156], [-9.115, 0.476, -0.616], [-6.076, 0.476, -0.616], [-3.038, 0.476, -0.616], [-7.596, 2.88, 0.616], [-4.557, 2.88, 0.616], [-1.519, 2.88, 0.616], [-9.115, 0.008, 1.156], [-6.076, 0.008, 1.156], [-3.038, 0.008, 1.156], [-9.115, 5.143, 1.445], [-6.076, 5.143, 1.445], [-3.038, 5.143, 1.445], [-9.115, 3.233, 1.775], [-6.076, 3.233, 1.775], [-3.038, 3.233, 1.775], [-9.115, 1.343, 2.462], [-6.076, 1.343, 2.462], [-3.038, 1.343, 2.462], [-7.596, 3.399, 3.178], [-4.557, 3.399, 3.178], [-1.519, 3.399, 3.178], [-7.596, 1.509, 3.866], [-4.557, 1.509, 3.866], [-1.519, 1.509, 3.866], [-9.115, 5.727, 4.196], [-6.076, 5.727, 4.196], [-3.038, 5.727, 4.196], [-7.596, 4.734, 4.484], [-4.557, 4.734, 4.484], [-1.519, 4.734, 4.484], [-9.121, 1.872, 5.038], [-6.077, 1.886, 5.033], [-3.03, 1.885, 5.047], [-7.611, 4.283, 6.272], [-4.542, 4.304, 6.298], [-1.523, 4.336, 6.298], [-9.133, 1.36, 6.768], [-6.058, 1.389, 6.776], [-3.036, 1.393, 6.796], [-4.546, 0.4, 7.072], [-7.592, 0.46, 7.177], [-1.531, 0.424, 7.223], [-9.114, 4.69, 7.418], [-6.08, 4.649, 7.404], [-3.043, 4.64, 7.464], [-6.054, 2.75, 8.061], [-9.153, 2.72, 8.073], [-3.022, 2.726, 8.123], [-7.618, 4.806, 8.813], [-1.518, 4.784, 8.9], [-4.548, 4.688, 8.974], [-7.578, 2.9, 9.24], [-1.505, 2.861, 9.383], [-4.539, 2.812, 9.566], [-4.624, 0.949, 9.701], [-7.612, 1.076, 9.945], [-1.56, 0.918, 10.037], [-7.603, 6.075, 10.342], [-1.493, 5.996, 10.368], [-4.776, 5.924, 10.369], [-9.0, 3.157, 10.671], [-6.195, 3.056, 10.734], [-2.887, 2.95, 10.782], [-7.567, 2.179, 11.855], [-1.97, 1.531, 11.897], [-6.536, 4.479, 11.935], [-9.127, 4.368, 12.139], [-2.486, 3.741, 12.518], [-3.992, 0.47, 12.545], [-8.875, 0.301, 12.672], [-6.369, 0.098, 12.882], [-5.208, 2.538, 13.272], [-3.52, 5.708, 13.404], [-9.66, 2.508, 13.49], [-2.831, 1.797, 14.163], [-5.803, 4.842, 14.164], [-7.441, 1.737, 14.195], [-1.294, 4.715, 14.29], [-8.029, 3.993, 14.686], [-5.106, 0.862, 14.876], [-3.632, 3.866, 14.897], [-0.604, 0.722, 15.016], [-8.914, 6.021, 15.682], [-5.909, 2.982, 15.684], [-4.385, 6.035, 15.741], [-1.364, 2.91, 15.797], [-2.166, 5.061, 16.565], [-8.199, 2.086, 16.456], [-6.695, 5.121, 16.465], [-3.648, 2.064, 16.515], [-8.975, 4.216, 17.231], [-5.948, 1.163, 17.254], [-4.465, 4.201, 17.297], [-1.411, 1.106, 17.343], [-6.745, 3.296, 18.044], [-3.712, 0.22, 18.071], [-2.186, 3.258, 18.118], [-8.241, 0.241, 18.009], [-7.5, 5.45, 18.817], [-4.478, 2.366, 18.864], [-2.982, 5.398, 18.883], [-9.024, 2.379, 18.81], [-9.793, 4.539, 19.574], [-6.775, 1.472, 19.604], [-5.274, 4.521, 19.661], [-2.254, 1.418, 19.679], [-7.572, 3.63, 20.391], [-4.533, 0.551, 20.439], [-3.026, 3.603, 20.469], [-9.092, 0.547, 20.352]]}, "structure_relaxed_in_r2scan": {"lattice_angstrom": [[-1.519, 6.128, 0.0], [-9.115, 0.0, 0.0], [-2.515, -0.501, 36.214]], "species": ["V", "V", "V", "V", "Ni", "Ni", "Ni", "Ni", "Ni", "Ni", "Ni", "Ni", "Ni", "Ni", "Ni", "Ni", "V", "V", "V", "O", "O", "O", "Ga", "Ga", "Ga", "O", "O", "O", "Ga", "Ga", "Ga", "O", "O", "O", "O", "O", "O", "Ga", "Ga", "Ga", "O", "O", "O", "Ga", "Ga", "Ga", "O", "O", "O", "O", "O", "O", "Ga", "Ga", "Ga", "O", "O", "O", "Ga", "Ga", "Ga", "O", "O", "O", "O", "O", "O", "Ga", "Ga", "Ga", "O", "O", "O", "Ga", "Ga", "Ga", "O", "O", "O", "O", "O", "O", "Ga", "Ga", "Ga", "O", "O", "O", "Ga", "Ga", "Ga", "O", "O", "O", "O", "O", "O", "Ga", "Ga", "Ga", "O", "O", "O", "Ga", "Ga", "Ga", "O", "O", "O", "O", "O", "O", "Ga", "Ga", "Ga", "O", "O", "O", "Ga", "Ga", "Ga", "O", "O", "O", "O", "O", "O", "Ga", "Ga", "Ga", "O", "O", "O", "Ga", "Ga", "Ga", "O", "O", "O", "V", "V", "Ni", "V", "Ni", "Ni", "Ni", "Ni", "Ni", "Ni", "Ni", "Ni", "Ni", "Ni", "Ni", "V", "V", "V", "V", "Ni", "Ni", "Ni", "Ni", "Ni", "Ni", "Ni", "Ni", "Ni", "Ni", "Ni", "Ni", "V", "V", "V", "V", "Ni", "Ni", "Ni", "Ni", "Ni", "Ni", "Ni", "Ni", "Ni", "Ni", "Ni", "Ni"], "cartesian_positions_angstrom": [[-7.423, 3.189, -15.067], [-4.329, 0.171, -15.017], [-2.821, 3.226, -14.964], [-8.967, 0.032, -14.924], [-8.13, 5.331, -14.303], [-5.144, 2.275, -14.272], [-9.666, 2.256, -14.21], [-3.698, 5.325, -14.205], [-7.427, 1.357, -13.519], [-5.99, 4.425, -13.532], [-2.93, 1.448, -13.421], [-1.565, 3.987, -12.862], [-0.685, 0.359, -12.737], [-8.15, 3.531, -12.658], [-5.224, 0.45, -12.655], [-3.98, 3.575, -12.556], [-9.209, 5.585, -12.194], [-6.058, 2.549, -12.064], [-4.463, 5.758, -11.944], [-4.441, 0.09, -10.732], [-1.652, 0.196, -10.71], [-7.575, 0.083, -10.541], [-1.526, 3.377, -10.507], [-7.794, 3.45, -10.303], [-4.411, 3.508, -10.216], [-6.04, 2.344, -10.111], [-9.202, 2.331, -9.791], [-2.987, 2.436, -9.733], [-6.019, 0.439, -9.464], [-9.16, 0.475, -9.438], [-3.038, 0.593, -9.344], [-1.553, 4.719, -8.874], [-7.574, 4.671, -8.841], [-4.57, 4.721, -8.78], [-4.581, 0.652, -8.104], [-7.562, 0.634, -8.09], [-1.532, 0.629, -8.052], [-9.13, 4.848, -7.463], [-3.028, 4.831, -7.44], [-6.076, 4.821, -7.418], [-6.08, 2.92, -7.148], [-9.108, 2.957, -7.071], [-3.047, 2.946, -7.038], [-7.601, 1.956, -6.792], [-1.512, 1.988, -6.779], [-4.565, 1.972, -6.77], [-1.516, 5.201, -6.266], [-7.592, 5.191, -6.271], [-4.566, 5.203, -6.257], [-7.593, 1.495, -5.02], [-4.563, 1.483, -5.014], [-1.517, 1.49, -5.015], [-1.519, 4.751, -4.484], [-7.596, 4.751, -4.484], [-4.557, 4.751, -4.484], [-9.115, 3.757, -4.196], [-6.076, 3.757, -4.196], [-3.038, 3.757, -4.196], [-9.115, 1.848, -3.866], [-6.076, 1.848, -3.866], [-3.038, 1.848, -3.866], [-1.519, 6.085, -3.178], [-7.596, 6.085, -3.178], [-4.557, 6.085, -3.178], [-7.596, 2.013, -2.462], [-4.557, 2.013, -2.462], [-1.519, 2.013, -2.462], [-7.596, 0.123, -1.775], [-4.557, 0.123, -1.775], [-1.519, 0.123, -1.775], [-9.115, 4.341, -1.445], [-6.076, 4.341, -1.445], [-3.038, 4.341, -1.445], [-7.596, 3.348, -1.156], [-4.557, 3.348, -1.156], [-1.519, 3.348, -1.156], [-9.115, 0.476, -0.616], [-6.076, 0.476, -0.616], [-3.038, 0.476, -0.616], [-7.596, 2.88, 0.616], [-4.557, 2.88, 0.616], [-1.519, 2.88, 0.616], [-9.115, 0.008, 1.156], [-6.076, 0.008, 1.156], [-3.038, 0.008, 1.156], [-9.115, 5.143, 1.445], [-6.076, 5.143, 1.445], [-3.038, 5.143, 1.445], [-9.115, 3.233, 1.775], [-6.076, 3.233, 1.775], [-3.038, 3.233, 1.775], [-9.115, 1.343, 2.462], [-6.076, 1.343, 2.462], [-3.038, 1.343, 2.462], [-7.596, 3.399, 3.178], [-4.557, 3.399, 3.178], [-1.519, 3.399, 3.178], [-7.596, 1.509, 3.866], [-4.557, 1.509, 3.866], [-1.519, 1.509, 3.866], [-9.115, 5.727, 4.196], [-6.076, 5.727, 4.196], [-3.038, 5.727, 4.196], [-7.596, 4.734, 4.484], [-4.557, 4.734, 4.484], [-1.519, 4.734, 4.484], [-9.121, 1.855, 5.019], [-6.075, 1.866, 5.016], [-3.03, 1.867, 5.03], [-7.607, 4.271, 6.248], [-4.539, 4.298, 6.282], [-1.521, 4.322, 6.278], [-9.129, 1.353, 6.768], [-6.055, 1.381, 6.781], [-3.036, 1.39, 6.801], [-4.543, 0.385, 7.026], [-7.59, 0.436, 7.108], [-1.528, 0.405, 7.167], [-9.11, 4.675, 7.423], [-6.079, 4.636, 7.413], [-3.036, 4.625, 7.478], [-6.06, 2.744, 8.039], [-9.143, 2.712, 8.049], [-3.011, 2.719, 8.108], [-7.605, 4.8, 8.774], [-1.507, 4.78, 8.87], [-4.544, 4.686, 8.947], [-7.576, 2.894, 9.248], [-1.478, 2.853, 9.391], [-4.535, 2.809, 9.583], [-4.622, 0.947, 9.671], [-7.596, 1.058, 9.894], [-1.546, 0.92, 10.006], [-7.598, 6.075, 10.361], [-1.469, 6.004, 10.376], [-4.765, 5.932, 10.358], [-9.001, 3.16, 10.649], [-6.208, 3.062, 10.709], [-2.876, 2.972, 10.754], [-7.582, 2.17, 11.866], [-2.011, 1.557, 11.897], [-6.533, 4.493, 11.918], [-9.055, 4.36, 12.176], [-2.488, 3.711, 12.523], [-3.983, 0.473, 12.517], [-8.885, 0.296, 12.664], [-6.352, 0.108, 12.887], [-5.2, 2.538, 13.306], [-3.554, 5.664, 13.403], [-9.665, 2.481, 13.5], [-2.84, 1.783, 14.167], [-5.844, 4.835, 14.158], [-7.446, 1.725, 14.19], [-1.311, 4.708, 14.283], [-8.053, 3.967, 14.698], [-5.111, 0.851, 14.883], [-3.66, 3.85, 14.907], [-0.636, 0.698, 15.004], [-8.94, 6.008, 15.673], [-5.925, 2.972, 15.692], [-4.406, 6.018, 15.746], [-1.368, 2.899, 15.803], [-2.168, 5.039, 16.576], [-8.217, 2.076, 16.462], [-6.713, 5.112, 16.482], [-3.67, 2.046, 16.525], [-8.992, 4.207, 17.235], [-5.986, 1.149, 17.256], [-4.488, 4.187, 17.301], [-1.435, 1.079, 17.345], [-6.77, 3.288, 18.041], [-3.741, 0.207, 18.076], [-2.209, 3.233, 18.119], [-8.266, 0.231, 18.013], [-7.53, 5.443, 18.819], [-4.501, 2.357, 18.868], [-3.009, 5.377, 18.889], [-9.058, 2.369, 18.809], [-9.828, 4.525, 19.58], [-6.796, 1.463, 19.614], [-5.312, 4.503, 19.646], [-2.29, 1.39, 19.686], [-7.61, 3.613, 20.377], [-4.574, 0.541, 20.449], [-3.074, 3.584, 20.482], [-9.115, 0.542, 20.352]]}}, {"contact_face": "(101)", "contact_strains_percent": [5.2, -4.1], "area_angstrom2": 55.9, "formula": "Ga48Ni47O72V20", "electron_barrier_eV": -0.01, "hole_barrier_eV": 4.2, "interface_energy_J_per_m2": 1.96, "rough_electron_barriers_at_the_semiconductors_upper_and_lower_faces_from_the_field_in_its_middle_eV": [-0.06, 0.04], "k_mesh": [4, 4, 1], "largest_force_eV_per_angstrom": 0.095, "relaxation_settled": true, "thickest_mixed_layer_angstrom": 0.0, "contact_atoms": 67, "contact_atoms_over_3.6_angstrom_from_the_semiconductors": 43, "structure_from_the_learned_potential": {"lattice_angstrom": [[-1.519, 6.128, 0.0], [-9.115, 0.0, 0.0], [-3.527, 2.219, 36.48]], "species": ["V", "V", "V", "V", "Ni", "Ni", "Ni", "Ni", "Ni", "Ni", "Ni", "Ni", "Ni", "Ni", "Ni", "Ni", "V", "V", "V", "V", "O", "O", "O", "Ga", "Ga", "Ga", "O", "O", "O", "Ga", "Ga", "Ga", "O", "O", "O", "O", "O", "O", "Ga", "Ga", "Ga", "O", "O", "O", "Ga", "Ga", "Ga", "O", "O", "O", "O", "O", "O", "Ga", "Ga", "Ga", "O", "O", "O", "Ga", "Ga", "Ga", "O", "O", "O", "O", "O", "O", "Ga", "Ga", "Ga", "O", "O", "O", "Ga", "Ga", "Ga", "O", "O", "O", "O", "O", "O", "Ga", "Ga", "Ga", "O", "O", "O", "Ga", "Ga", "Ga", "O", "O", "O", "O", "O", "O", "Ga", "Ga", "Ga", "O", "O", "O", "Ga", "Ga", "Ga", "O", "O", "O", "O", "O", "O", "Ga", "Ga", "Ga", "O", "O", "O", "Ga", "Ga", "Ga", "O", "O", "O", "O", "O", "O", "Ga", "Ga", "Ga", "O", "O", "O", "Ga", "Ga", "Ga", "O", "O", "O", "V", "V", "V", "V", "Ni", "Ni", "Ni", "Ni", "Ni", "Ni", "Ni", "Ni", "Ni", "Ni", "Ni", "V", "V", "V", "V", "Ni", "Ni", "Ni", "Ni", "Ni", "Ni", "Ni", "Ni", "Ni", "Ni", "Ni", "Ni", "V", "V", "V", "V", "Ni", "Ni", "Ni", "Ni", "Ni", "Ni", "Ni", "Ni", "Ni", "Ni", "Ni", "Ni"], "cartesian_positions_angstrom": [[-1.219, 1.268, -15.333], [-5.689, 1.227, -15.208], [-4.234, 4.3, -15.154], [-8.846, 4.176, -15.094], [-7.783, 2.138, -14.508], [-6.531, 5.184, -14.421], [-1.996, 5.228, -14.384], [-3.407, 2.213, -14.367], [-5.688, 3.066, -13.622], [-8.794, 5.984, -13.616], [-2.64, 0.047, -13.573], [-0.415, 1.427, -13.213], [-4.931, 0.957, -12.928], [-1.165, 3.661, -12.71], [-7.814, 3.78, -12.726], [-3.603, 3.968, -12.662], [-5.836, 4.969, -12.131], [-7.2, 1.527, -12.118], [-2.494, 1.758, -12.029], [-1.898, 5.724, -11.973], [-7.959, 0.295, -10.838], [-1.551, 0.399, -10.707], [-4.53, 0.01, -10.716], [-4.583, 3.403, -10.47], [-7.657, 3.524, -10.362], [-1.473, 3.527, -10.294], [-6.153, 2.183, -10.19], [-3.058, 2.281, -10.076], [-9.119, 2.532, -9.682], [-6.045, 0.471, -9.399], [-3.043, 0.403, -9.411], [-9.147, 0.671, -9.329], [-7.62, 4.737, -8.886], [-4.543, 4.634, -8.877], [-1.556, 4.772, -8.856], [-4.543, 0.624, -8.128], [-7.58, 0.643, -8.118], [-1.554, 0.64, -8.081], [-3.038, 4.815, -7.446], [-9.132, 4.825, -7.432], [-6.066, 4.803, -7.436], [-6.078, 2.894, -7.249], [-3.037, 2.912, -7.2], [-9.121, 2.939, -7.067], [-4.554, 1.97, -6.796], [-7.594, 1.975, -6.775], [-1.531, 1.974, -6.757], [-1.527, 5.198, -6.285], [-7.585, 5.173, -6.3], [-4.56, 5.162, -6.293], [-7.587, 1.471, -5.039], [-4.56, 1.489, -5.053], [-1.527, 1.464, -5.026], [-1.519, 4.751, -4.484], [-7.596, 4.751, -4.484], [-4.557, 4.751, -4.484], [-9.115, 3.757, -4.196], [-6.076, 3.757, -4.196], [-3.038, 3.757, -4.196], [-9.115, 1.848, -3.866], [-6.076, 1.848, -3.866], [-3.038, 1.848, -3.866], [-1.519, 6.085, -3.178], [-7.596, 6.085, -3.178], [-4.557, 6.085, -3.178], [-7.596, 2.013, -2.462], [-4.557, 2.013, -2.462], [-1.519, 2.013, -2.462], [-7.596, 0.123, -1.775], [-4.557, 0.123, -1.775], [-1.519, 0.123, -1.775], [-9.115, 4.341, -1.445], [-6.076, 4.341, -1.445], [-3.038, 4.341, -1.445], [-7.596, 3.348, -1.156], [-4.557, 3.348, -1.156], [-1.519, 3.348, -1.156], [-9.115, 0.476, -0.616], [-6.076, 0.476, -0.616], [-3.038, 0.476, -0.616], [-7.596, 2.88, 0.616], [-4.557, 2.88, 0.616], [-1.519, 2.88, 0.616], [-9.115, 0.008, 1.156], [-6.076, 0.008, 1.156], [-3.038, 0.008, 1.156], [-9.115, 5.143, 1.445], [-6.076, 5.143, 1.445], [-3.038, 5.143, 1.445], [-9.115, 3.233, 1.775], [-6.076, 3.233, 1.775], [-3.038, 3.233, 1.775], [-9.115, 1.343, 2.462], [-6.076, 1.343, 2.462], [-3.038, 1.343, 2.462], [-7.596, 3.399, 3.178], [-4.557, 3.399, 3.178], [-1.519, 3.399, 3.178], [-7.596, 1.509, 3.866], [-4.557, 1.509, 3.866], [-1.519, 1.509, 3.866], [-9.115, 5.727, 4.196], [-6.076, 5.727, 4.196], [-3.038, 5.727, 4.196], [-7.596, 4.734, 4.484], [-4.557, 4.734, 4.484], [-1.519, 4.734, 4.484], [-9.121, 1.888, 5.043], [-6.071, 1.888, 5.033], [-3.036, 1.87, 5.044], [-7.593, 4.299, 6.304], [-4.565, 4.323, 6.282], [-1.512, 4.309, 6.298], [-3.047, 1.368, 6.776], [-6.068, 1.379, 6.768], [-9.106, 1.392, 6.781], [-7.59, 0.416, 7.085], [-4.562, 0.434, 7.19], [-1.513, 0.466, 7.235], [-3.05, 4.684, 7.393], [-9.084, 4.662, 7.466], [-6.085, 4.666, 7.464], [-3.054, 2.744, 8.073], [-6.046, 2.72, 8.079], [-9.099, 2.702, 8.15], [-4.563, 4.848, 8.838], [-1.473, 4.736, 8.86], [-7.531, 4.677, 8.956], [-1.583, 2.868, 9.324], [-4.561, 2.967, 9.37], [-7.528, 2.671, 9.402], [-7.465, 0.77, 9.728], [-4.493, 1.129, 10.002], [-1.421, 1.178, 10.123], [-10.492, 5.947, 10.317], [-4.542, 6.117, 10.404], [-7.52, 5.904, 10.442], [-3.059, 3.346, 10.675], [-6.049, 2.93, 10.746], [-8.66, 2.912, 10.97], [-5.028, 1.771, 11.954], [-3.299, 4.616, 12.012], [-0.555, 1.76, 12.024], [-7.174, 2.987, 12.36], [-5.757, 5.57, 12.491], [-10.449, 5.722, 12.659], [-2.679, 2.518, 12.774], [-6.508, 0.384, 13.119], [-2.015, 0.367, 13.462], [-9.536, 3.594, 13.48], [-4.861, 3.545, 13.506], [-8.637, 1.422, 14.173], [-4.199, 1.287, 14.216], [-7.188, 4.423, 14.212], [-2.636, 4.418, 14.306], [-6.421, 2.197, 14.897], [-9.433, 5.391, 15.001], [-1.818, 2.271, 15.004], [-4.936, 5.326, 15.053], [-8.66, 3.212, 15.791], [-1.052, 0.144, 15.787], [-4.111, 3.156, 15.814], [-5.655, 0.125, 15.782], [-6.39, 4.073, 16.542], [-7.878, 1.06, 16.565], [-1.789, 4.103, 16.597], [-3.313, 1.026, 16.584], [-8.613, 5.018, 17.374], [-1.015, 1.947, 17.374], [-4.041, 4.994, 17.361], [-5.589, 1.939, 17.341], [-1.741, 5.94, 18.133], [-3.278, 2.843, 18.162], [-6.312, 5.922, 18.101], [-7.868, 2.864, 18.171], [-0.986, 3.776, 18.94], [-2.504, 0.698, 18.929], [-5.563, 3.781, 18.885], [-7.048, 0.74, 18.921], [-7.762, 4.718, 19.718], [-9.357, 1.602, 19.732], [-3.207, 4.692, 19.714], [-4.777, 1.618, 19.707], [-9.984, 5.625, 20.462], [-2.466, 2.482, 20.514], [-5.498, 5.614, 20.49], [-7.006, 2.542, 20.522]]}, "structure_relaxed_in_r2scan": {"lattice_angstrom": [[-1.519, 6.128, 0.0], [-9.115, 0.0, 0.0], [-3.522, 2.227, 36.423]], "species": ["V", "V", "V", "V", "Ni", "Ni", "Ni", "Ni", "Ni", "Ni", "Ni", "Ni", "Ni", "Ni", "Ni", "Ni", "V", "V", "V", "V", "O", "O", "O", "Ga", "Ga", "Ga", "O", "O", "O", "Ga", "Ga", "Ga", "O", "O", "O", "O", "O", "O", "Ga", "Ga", "Ga", "O", "O", "O", "Ga", "Ga", "Ga", "O", "O", "O", "O", "O", "O", "Ga", "Ga", "Ga", "O", "O", "O", "Ga", "Ga", "Ga", "O", "O", "O", "O", "O", "O", "Ga", "Ga", "Ga", "O", "O", "O", "Ga", "Ga", "Ga", "O", "O", "O", "O", "O", "O", "Ga", "Ga", "Ga", "O", "O", "O", "Ga", "Ga", "Ga", "O", "O", "O", "O", "O", "O", "Ga", "Ga", "Ga", "O", "O", "O", "Ga", "Ga", "Ga", "O", "O", "O", "O", "O", "O", "Ga", "Ga", "Ga", "O", "O", "O", "Ga", "Ga", "Ga", "O", "O", "O", "O", "O", "O", "Ga", "Ga", "Ga", "O", "O", "O", "Ga", "Ga", "Ga", "O", "O", "O", "V", "V", "V", "V", "Ni", "Ni", "Ni", "Ni", "Ni", "Ni", "Ni", "Ni", "Ni", "Ni", "Ni", "V", "V", "V", "V", "Ni", "Ni", "Ni", "Ni", "Ni", "Ni", "Ni", "Ni", "Ni", "Ni", "Ni", "Ni", "V", "V", "V", "V", "Ni", "Ni", "Ni", "Ni", "Ni", "Ni", "Ni", "Ni", "Ni", "Ni", "Ni", "Ni"], "cartesian_positions_angstrom": [[-1.206, 1.313, -15.251], [-5.663, 1.224, -15.158], [-4.195, 4.282, -15.142], [-8.831, 4.189, -15.086], [-7.761, 2.164, -14.476], [-6.501, 5.176, -14.379], [-1.98, 5.229, -14.36], [-3.358, 2.199, -14.321], [-5.646, 3.054, -13.633], [-8.7, 6.005, -13.607], [-2.667, -0.02, -13.56], [-0.271, 1.285, -13.168], [-4.883, 0.956, -12.857], [-1.144, 3.528, -12.837], [-7.783, 3.785, -12.691], [-3.553, 3.931, -12.634], [-5.844, 4.948, -12.111], [-7.198, 1.53, -12.069], [-2.337, 1.635, -12.042], [-1.795, 5.622, -11.952], [-7.867, 0.258, -10.738], [-1.499, 0.345, -10.675], [-4.552, 0.06, -10.73], [-4.581, 3.383, -10.482], [-7.661, 3.544, -10.346], [-1.506, 3.525, -10.311], [-6.168, 2.205, -10.153], [-3.047, 2.264, -10.072], [-9.138, 2.539, -9.698], [-6.092, 0.453, -9.452], [-3.06, 0.409, -9.432], [-9.156, 0.678, -9.328], [-7.631, 4.739, -8.844], [-4.557, 4.664, -8.829], [-1.564, 4.76, -8.819], [-4.572, 0.636, -8.124], [-7.604, 0.655, -8.081], [-1.56, 0.658, -8.061], [-3.055, 4.837, -7.453], [-9.147, 4.847, -7.439], [-6.072, 4.836, -7.442], [-6.086, 2.929, -7.174], [-3.054, 2.936, -7.135], [-9.129, 2.963, -7.026], [-4.568, 1.967, -6.807], [-7.604, 1.99, -6.775], [-1.538, 1.99, -6.762], [-1.54, 5.207, -6.26], [-7.596, 5.188, -6.275], [-4.57, 5.197, -6.263], [-7.591, 1.492, -5.018], [-4.562, 1.504, -5.035], [-1.526, 1.488, -5.01], [-1.519, 4.751, -4.484], [-7.596, 4.751, -4.484], [-4.557, 4.751, -4.484], [-9.115, 3.757, -4.196], [-6.076, 3.757, -4.196], [-3.038, 3.757, -4.196], [-9.115, 1.848, -3.866], [-6.076, 1.848, -3.866], [-3.038, 1.848, -3.866], [-1.519, 6.085, -3.178], [-7.596, 6.085, -3.178], [-4.557, 6.085, -3.178], [-7.596, 2.013, -2.462], [-4.557, 2.013, -2.462], [-1.519, 2.013, -2.462], [-7.596, 0.123, -1.775], [-4.557, 0.123, -1.775], [-1.519, 0.123, -1.775], [-9.115, 4.341, -1.445], [-6.076, 4.341, -1.445], [-3.038, 4.341, -1.445], [-7.596, 3.348, -1.156], [-4.557, 3.348, -1.156], [-1.519, 3.348, -1.156], [-9.115, 0.476, -0.616], [-6.076, 0.476, -0.616], [-3.038, 0.476, -0.616], [-7.596, 2.88, 0.616], [-4.557, 2.88, 0.616], [-1.519, 2.88, 0.616], [-9.115, 0.008, 1.156], [-6.076, 0.008, 1.156], [-3.038, 0.008, 1.156], [-9.115, 5.143, 1.445], [-6.076, 5.143, 1.445], [-3.038, 5.143, 1.445], [-9.115, 3.233, 1.775], [-6.076, 3.233, 1.775], [-3.038, 3.233, 1.775], [-9.115, 1.343, 2.462], [-6.076, 1.343, 2.462], [-3.038, 1.343, 2.462], [-7.596, 3.399, 3.178], [-4.557, 3.399, 3.178], [-1.519, 3.399, 3.178], [-7.596, 1.509, 3.866], [-4.557, 1.509, 3.866], [-1.519, 1.509, 3.866], [-9.115, 5.727, 4.196], [-6.076, 5.727, 4.196], [-3.038, 5.727, 4.196], [-7.596, 4.734, 4.484], [-4.557, 4.734, 4.484], [-1.519, 4.734, 4.484], [-9.119, 1.867, 5.024], [-6.072, 1.865, 5.015], [-3.036, 1.853, 5.028], [-7.586, 4.286, 6.277], [-4.56, 4.289, 6.256], [-1.511, 4.293, 6.276], [-3.039, 1.367, 6.787], [-6.068, 1.361, 6.771], [-9.105, 1.375, 6.783], [-7.59, 0.387, 7.027], [-4.554, 0.41, 7.132], [-1.511, 0.428, 7.167], [-3.05, 4.648, 7.403], [-9.073, 4.639, 7.477], [-6.08, 4.642, 7.468], [-3.039, 2.724, 8.076], [-6.045, 2.702, 8.057], [-9.1, 2.688, 8.119], [-4.559, 4.815, 8.802], [-1.475, 4.726, 8.841], [-7.544, 4.683, 8.906], [-1.566, 2.872, 9.371], [-4.564, 2.95, 9.396], [-7.532, 2.664, 9.393], [-7.476, 0.76, 9.688], [-4.512, 1.12, 9.999], [-1.429, 1.145, 10.083], [-10.497, 5.955, 10.303], [-4.556, 6.126, 10.409], [-7.536, 5.894, 10.468], [-3.057, 3.316, 10.691], [-6.092, 2.935, 10.716], [-8.739, 2.934, 10.879], [-5.083, 1.815, 11.973], [-3.306, 4.63, 12.024], [-0.561, 1.782, 12.026], [-7.271, 2.985, 12.352], [-5.81, 5.586, 12.464], [-10.501, 5.76, 12.619], [-2.692, 2.555, 12.77], [-6.534, 0.31, 13.057], [-2.074, 0.386, 13.474], [-9.534, 3.663, 13.453], [-4.901, 3.583, 13.488], [-8.669, 1.44, 14.148], [-4.229, 1.312, 14.203], [-7.192, 4.417, 14.185], [-2.652, 4.443, 14.277], [-6.426, 2.196, 14.848], [-9.435, 5.416, 14.998], [-1.799, 2.304, 14.977], [-4.96, 5.348, 15.052], [-8.662, 3.219, 15.772], [-1.044, 0.169, 15.768], [-4.106, 3.175, 15.794], [-5.668, 0.121, 15.755], [-6.389, 4.071, 16.533], [-7.868, 1.072, 16.558], [-1.791, 4.116, 16.58], [-3.3, 1.051, 16.56], [-8.603, 5.03, 17.359], [-1.004, 1.965, 17.36], [-4.035, 5.019, 17.329], [-5.575, 1.947, 17.317], [-1.731, 5.954, 18.117], [-3.275, 2.86, 18.144], [-6.298, 5.936, 18.082], [-7.855, 2.875, 18.153], [-0.974, 3.783, 18.927], [-2.501, 0.716, 18.908], [-5.54, 3.793, 18.872], [-7.029, 0.751, 18.902], [-7.742, 4.717, 19.696], [-9.344, 1.612, 19.722], [-3.189, 4.712, 19.678], [-4.761, 1.642, 19.688], [-9.956, 5.633, 20.434], [-2.46, 2.512, 20.493], [-5.473, 5.635, 20.481], [-6.979, 2.549, 20.502]]}}], "notes_on_the_results": {"notes": ["at electron barriers under 0.31 eV the Fermi level is inside r²SCAN's own conduction band, whose electrons may hold the barrier up", "the search could add or remove atoms at the chemical potentials given, as if from a reservoir, and the interface energy includes what that gained; had the two crystals been their only source, with pure elements left over, the same cells would give 2.13 J/m², or less if those elements reacted in turn", "the valence edge is the highest level on the k-mesh, without spin–orbit coupling, so the gap and the hole barrier may be a little over this method's converged values"]}, "run_times": ["structure search with the learned potential PET-MAD, 3 runs (186 to 260 atoms): 780 to 1,387 s each on 16 vCPUs (AMD EPYC, Intel Xeon).", "r²SCAN relaxation, 2 runs (186 to 187 atoms): 289 to 356 s each on 16 vCPUs (AMD EPYC, Intel Xeon).", "r²SCAN single point (186 atoms): 1,162 s on 16 vCPUs (AMD EPYC).", "r²SCAN single point (187 atoms): 347 s on 16 vCPUs (Intel Xeon)."]}